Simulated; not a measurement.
{"property": "migration barrier of a dopant or an impurity", "host": "Al2O3", "host_structure": "θ-phase", "guest": "Sn", "defect": "interstitial Sn", "charge": 4, "unpaired_electrons": 0, "choice_of_charge": "A rough first look in r²SCAN tried the charges +4, +2 and 0. This one was taken as the lowest of those over part of the gap. It needn't be the stable one at a given Fermi level.", "definition": "The highest point of the lowest path that was found on which the guest can travel without end in at least one direction, counted from the defect's lowest form (a form is a relaxed local minimum), at a fixed charge and spin. As for diffusion in equilibrium, the path needn't pass through that form, though a guest that starts there has to get out of it first. The guest may take a host atom's site while that atom stays beside it (within 3.3 Å for the lowest form, unless the path has a lower one, and about 4.7 Å on the way, or 0.3 Å more in the larger cell). It leaves out the energy to form the defect, and any trapping at others.", "method": "Plane-wave PAW DFT in our DFT code, on the host's r²SCAN lattice, with the supercell fixed and all atoms free. Forms were relaxed from many starts and joined by climbing-image elastic bands, in r²SCAN at 420 eV, in 100 sites with one mean-value k-point. The search then went on from its low forms and hops in 240 sites with the Γ point. In all it took 284 relaxations and 288 bands in r²SCAN. r²SCAN's barrier is from single points on the deciding structures, at 520 eV with one mean-value k-point. HSE06's adds to each of those the change from r²SCAN to HSE06 in the 100-site cell, where both relaxed the forms and the bands. HSE06 had no search of its own. The barrier has no spin polarisation. Single points at 420 eV, with the searches' k-points, then tested the lowest form and the highest saddle against r²SCAN's triplet and, if that lay under 2.5 eV above, against a start with opposite spins. Warnings about magnetism can come from those. A charged cell has a uniform background, and no correction, which would nearly cancel in a barrier. There is no zero-point, thermal, spin–orbit or added dispersion term.", "known_errors": "Against measured barriers of interstitials, r²SCAN missed 13 in covalent semiconductors, mostly silicon, by 0.11 eV on average (at worst 0.75 too low); 5 of H, Li and He in TiO₂, SnO₂ and In₂O₃ by 0.42 eV on average (at worst 1.15 too low); and 10 loosely measured ones, most in nitrides, by 0.43 eV on average (at worst 1.15 too low). HSE06 did about as well. None was of a halogen or in HfO₂, ZrO₂ or Al₂O₃, and a measured barrier can include trapping or be along a harder direction. The search can miss a lower form or path. A second one, with other random starts and twice the effort, moved 3 of 97 barriers by over 0.1 eV. VASP, on the same structures, came within 0.02 eV of 18 r²SCAN barriers of closed-shell defects in hosts with a gap, on average, and 0.11 at worst.", "doubts": ["Some of these results are doubtful; see the notes after them."], "migration_barrier_eV": {"r2SCAN": 2.2, "HSE06": 2.28}, "r2SCAN_barrier_is_for_travel": "along [0 0 1]", "directions": {"about": "These are r²SCAN's as relaxed, and those by extent count from form A. Directions and planes are in the conventional cell, and stand for their equivalents, which together may span more dimensions than one path does. All but the lowest had a lighter search, and so are upper bounds.", "r2SCAN_barriers_by_extent_of_travel_eV": {"along [0 0 1]": 2.2, "within the (1 0 0) plane": 2.58, "in all three dimensions": 2.76}, "if_it_never_rests_on_a_host_site": {"r2SCAN_barrier_eV": 1.28, "from_a_form_whose_r2SCAN_energy_is_eV": 0.92, "which_is": "Sn between the sites. Nearest to the guest are 6 O at 1.98 to 2.14 Å."}}, "path": {"about": "Structures and energies here are r²SCAN's as relaxed, before the final single points, and energies count from form A. A letter stands for all of a form's copies by symmetry, and a hop may be taken either way. Up to five of the lowest forms are listed, with those on the path. Other atoms than those named may lie well off their sites.", "forms": {"A": {"r2SCAN_energy_eV": 0.0, "is": "Sn on a site of Al, with a displaced Al atom 2.8 Å from it. Nearest to the guest are 6 O at 1.97 to 2.13 Å."}, "B": {"r2SCAN_energy_eV": 0.55, "is": "Sn on a site of Al, with a displaced Al atom 2.8 Å from it. Nearest to the guest are 6 O at 1.99 to 2.12 Å."}, "C": {"r2SCAN_energy_eV": 0.57, "is": "Sn on a site of Al, with a displaced Al atom 2.9 Å from it. Nearest to the guest are 6 O at 1.96 to 2.15 Å."}, "D": {"r2SCAN_energy_eV": 0.58, "is": "Sn on a site of Al, with a displaced Al atom 2.9 Å from it. Nearest to the guest are 6 O at 1.96 to 2.15 Å."}, "E": {"r2SCAN_energy_eV": 0.72, "is": "Sn on a site of Al, with a displaced Al atom 2.9 Å from it. Nearest to the guest are 6 O at 1.97 to 2.22 Å."}, "F": {"r2SCAN_energy_eV": 1.09, "is": "Sn between the sites. Nearest to the guest are 6 O at 2.00 to 2.06 Å."}, "G": {"r2SCAN_energy_eV": 1.42, "is": "Sn between the sites. Nearest to the guest are 6 O at 1.97 to 2.05 Å."}, "H": {"r2SCAN_energy_eV": 1.52, "is": "Sn between the sites. Nearest to the guest are 6 O at 2.00 to 2.01 Å."}, "I": {"r2SCAN_energy_eV": 1.69, "is": "Sn between the sites. Nearest to the guest are 6 O at 1.97 to 2.07 Å."}, "J": {"r2SCAN_energy_eV": 1.87, "is": "Sn 0.7 Å from a site of Al, with a displaced Al atom 2.7 Å from it. Nearest to the guest are 5 O at 1.88 to 2.22 Å."}, "K": {"r2SCAN_energy_eV": 1.94, "is": "Sn between the sites, with a displaced Al atom 2.9 Å from it. Nearest to the guest are 6 O at 1.91 to 2.24 Å."}}, "hops": [{"hop": 1, "between": ["G", "F"], "largest_moves": "Al by 1.1 Å", "r2SCAN_energies_along_it_eV": [1.42, 1.52, 1.66, 1.32, 1.09]}, {"hop": 2, "between": ["G", "K"], "largest_moves": "Al by 1.3 Å and Sn by 0.5 Å", "r2SCAN_energies_along_it_eV": [1.42, 1.52, 1.74, 2.06, 1.94]}, {"hop": 3, "between": ["J", "K"], "largest_moves": "Sn by 0.9 Å", "r2SCAN_energies_along_it_eV": [1.87, 2.11, 2.09, 2.01, 1.94]}, {"hop": 4, "between": ["I", "J"], "largest_moves": "Al by 1.4 Å and Sn by 1.4 Å", "r2SCAN_energies_along_it_eV": [1.69, 1.81, 2.2, 2.09, 2.06, 1.87], "is_the_highest": true}, {"hop": 5, "between": ["I", "H"], "largest_moves": "Al by 1.1 Å", "r2SCAN_energies_along_it_eV": [1.69, 1.79, 1.9, 1.69, 1.52]}], "a_sequence_of_hops_that_repeats": [1, 2, 3, 4, 5, 5, 4, 3, 2, 1], "at_the_highest_saddle": "Nearest to the guest are 6 O at 1.94 to 2.13 Å.", "r2SCAN_top_of_the_lowest_path_found_that_passes_through_A_as_relaxed_eV": 2.6}, "r2SCAN_as_relaxed_by_sites_in_the_supercell_eV": {"100": 1.85, "240": 2.2, "100, for the larger cell's form and saddle": 1.69}, "structures": {"about": "The cells are the host's r²SCAN ones. The atoms are those within 4.5 Å of the guest, in Å from it, as r²SCAN relaxed them. The saddle needn't lie beside the lowest form.", "space_group": "C2/m (12)", "conventional_cell_ang": [[11.807, 0.0, 0.0], [0.0, 2.909, 0.0], [-1.365, 0.0, 5.451]], "supercell_ang": [[2.729, 8.728, -10.903], [2.729, -8.728, -10.903], [-13.171, 0.0, 5.451]], "lowest_form": ["Sn 0.00 0.00 0.00", "O 0.30 -1.61 -1.09", "O 0.32 1.63 -1.13", "O 1.87 0.03 0.80", "O -2.03 0.12 -0.09", "O -0.29 1.57 1.34", "O -0.21 -1.46 1.53", "Al -2.11 1.48 1.16", "Al -0.07 -2.99 0.17", "Al 0.09 3.00 0.12", "O -1.09 0.00 -2.92", "Al 1.64 -1.48 2.20", "Al 1.61 1.49 2.22", "Al -0.17 -1.49 -2.79", "Al 3.14 0.01 -0.47", "Al -0.19 1.50 -2.81", "Al -2.90 -1.40 -0.47", "O 2.63 0.01 -2.15", "O -1.91 -2.84 -0.17", "Al -1.49 -1.37 2.80", "O 1.77 -2.89 0.80", "O -2.46 0.16 2.48", "O 1.28 0.01 3.28", "O 1.81 2.93 0.79", "O -2.20 2.79 -0.16", "O -3.25 -1.42 -2.17", "Al 3.07 -2.90 -0.45", "O 4.01 1.48 -0.17", "Al 3.09 2.94 -0.46", "Al -3.74 1.93 -0.81", "O 4.03 -1.45 -0.17", "O -3.29 1.46 -2.35", "O -1.11 -2.94 -3.00", "O -1.12 2.95 -3.02", "O 1.14 -1.46 -3.96", "O 1.14 1.47 -3.97", "O -4.09 1.46 0.89", "Al -2.93 -0.01 -3.36", "O -4.16 -1.40 0.81", "O -2.48 2.78 2.47", "O -2.44 -2.83 2.49", "O 2.66 -2.90 -2.16", "O 3.44 1.47 2.50"], "highest_saddle": ["Sn 0.00 0.00 0.00", "O -0.17 -1.52 1.19", "O -0.17 1.53 1.19", "O -1.72 0.01 -0.96", "O 1.98 0.01 0.43", "O 0.71 -1.26 -1.53", "O 0.73 1.30 -1.52", "Al 2.20 0.07 -1.33", "Al 1.69 -1.57 1.64", "Al 1.68 1.58 1.64", "Al -2.88 0.01 0.34", "Al -1.33 -1.52 -2.22", "Al -1.35 1.54 -2.22", "O 1.46 0.01 2.84", "Al -1.20 -2.91 0.83", "Al -1.20 2.92 0.83", "O -1.53 -2.80 -0.91", "O -1.53 2.82 -0.91", "O -2.70 0.01 2.06", "O 1.94 -2.90 0.35", "O 1.94 2.92 0.36", "Al 1.53 -2.88 -1.36", "O -1.12 0.01 -3.36", "Al 1.53 2.92 -1.35", "Al 0.11 0.01 4.05", "O 2.92 0.00 -2.85", "O -0.82 -1.45 3.74", "O -0.82 1.46 3.73", "O -3.96 -1.37 0.21", "O -3.96 1.39 0.21", "O 3.46 -1.46 2.11", "O 3.45 1.47 2.12", "O -2.52 -2.84 2.04", "O -2.52 2.86 2.04", "O 1.44 -2.93 2.86", "O 1.44 2.94 2.87", "O -3.15 -1.44 -2.68", "O -3.15 1.45 -2.68", "O 4.10 1.34 -0.91", "O 4.17 -1.36 -0.92"]}, "notes_on_the_results": {"doubts": ["r²SCAN's barrier changed by +0.51 eV from the smaller supercell to the larger, so it may not be converged in the cell's size.", "In r²SCAN a form with the displaced host atom further from the guest, or the host further rearranged, lies up to 0.4 eV below the lowest compact form. It isn't the zero here, so the barrier may be too low by that much, or the defect may break up before it travels.", "The r²SCAN search in 100 sites also met a path whose top is at only about 1.6 eV. It isn't counted, since it has a dip that relaxes to a form in which the whole supercell distorts, which may be an effect of its size. That top counts from the lowest compact form too, so that path's own barrier is higher if it passes a lower form."]}, "warnings_in_any_run_including_those_set_aside": {"cutoff_below_recommended": "The cutoff of 420 eV is below the recommended 500 eV.", "neb_end_point": "The last end point is at least 0.072 eV higher than another geometry on the same side of the energy maximum, so the barrier from this end point is underestimated.", "barrier_in_doubt": "The path is highest at an end point, so it has no barrier, to the accuracy of force_tolerance."}, "run_times": ["a first look at one charge, with several r²SCAN relaxations side by side, in our DFT code (101 atoms): 186 s on 16 vCPUs (AMD EPYC).", "a stretch of the search, which is many r²SCAN relaxations and elastic bands, in our DFT code, 5 runs (101 to 241 atoms): 2,193 to 6,208 s each on 16 vCPUs (AMD EPYC).", "r²SCAN single point, in our DFT code, 2 runs (101 atoms): 14 to 16 s each on 16 vCPUs (AMD EPYC).", "r²SCAN single point, at the higher cutoff and on the finer mesh, in our DFT code, 6 runs (241 atoms): 35 to 45 s each on 16 vCPUs (AMD EPYC).", "relaxations in r²SCAN and then in HSE06, in our DFT code (101 atoms): 60 s on 16 vCPUs (AMD EPYC).", "elastic bands in r²SCAN and then in HSE06, with their ends' relaxations, in our DFT code, 5 runs (101 atoms): 242 to 310 s each on 16 vCPUs (AMD EPYC).", "HSE06 single point, in our DFT code (101 atoms): 51 s on 16 vCPUs (AMD EPYC).", "r²SCAN single points that test a closed shell against spin-polarised states, in our DFT code, 3 runs (101 to 241 atoms): 28 to 102 s each on 16 vCPUs (AMD EPYC)."]}